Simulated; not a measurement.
{"formula": "CaSiO3", "space_group": "C2/c", "property": "relaxed structure and formation energy", "method": {"name": "r²SCAN", "program": "dft", "known_error": "On oxides and halides in our tests, it missed measured formation enthalpies by 0.07 eV per atom and volumes by 1% on average. Its competing phases and elements may have used any of our builds. Put on one zero, their energies agreed within 0.13 meV per atom in nine of ten, but about one magnetic run in fifty ended in another state."}, "notes": ["A learned potential took the relaxation's first steps, and DFT finished it. No distortion of lower symmetry was looked for, except any that an order of spins or orbitals brings, so the crystal may be unstable against one.", "The hull is built from a list of measured and predicted phases of these elements, in the same method. Most of those were relaxed by a learned potential and then loosely by DFT, which in a few left the potential's cell as it was.", "A label such as Ca1 counts that element's sites, in the structure's order.", "The formation energy is relative to fcc Ca, diamond Si and O₂ molecules.", "A real form can lie above another if it is made at high pressure or temperature. DFT can also misrank two forms, as r²SCAN puts rutile above anatase, and hcp Co above bcc.", "The gap in r²SCAN is typically 20 to 30% too narrow, by our tests."], "values": {"formation_energy_eV_per_atom": -3.26, "energy_above_hull_meV_per_atom": 17, "cohesive_energy_eV_per_atom": 6.31, "band_gap_eV": 5.45, "gap_is_direct": true, "least_direct_gap_eV": 5.45, "density_g_per_cm3": 2.92, "volume_Å3_per_atom": 13.2, "magnetic_order": "none", "dimensions_of_bonding": 3, "is_polar": false, "nearest_neighbours_Å": {"Si–O": 1.59, "Ca–O": 2.27}, "neighbours": {"Ca1": "8 O at 2.30 to 2.67 Å", "Ca2, Ca3, Ca4 and Ca5": "8 O (2 at 2.27 to 2.30 and 6 at 2.56 to 2.65 Å, the nearest two 82 to 179° apart)", "Si1, Si2 and Si3": "4 O at 1.59 to 1.67 Å [SiO₄ tetrahedron, angles 105 to 128°]", "O1, O2 and O3": "2 Si at 1.66 to 1.67 Å (134° apart) and 2 Ca at 2.56 to 2.59 Å", "O4, O5, O6, O7, O8 and O9": "1 Si at 1.59 to 1.60 Å and 3 Ca (1 at 2.27 to 2.30 and 2 at 2.56 to 2.67 Å)"}, "shortest_distances_of_other_pairs_Å": {"Si–Si": 3.07, "Ca–Si": 3.19, "Ca–Ca": 3.84}, "lowest_mixture_of_other_formulas": [{"formula": "Ca3Si2O7", "space_group": "Ima2", "share_of_atoms": 0.8, "formation_energy_eV_per_atom": -3.306, "structure_is_from": "the Materials Project"}, {"formula": "SiO2", "space_group": "P3_221", "share_of_atoms": 0.2, "formation_energy_eV_per_atom": -3.021, "structure_is_from": "the Materials Project"}], "energy_above_that_mixture_meV_per_atom": -11}, "measured": ["Measured at an unlisted temperature: a = 6.839 Å, b = 11.870 Å, c = 19.631 Å and β = 90.67° (Yang and Prewitt, American Mineralogist 84, 929, 1999; COD 9002179). The relaxed volume is 0.6% smaller. In the measured cell, the relaxed fractional coordinates put every atom within 0.02 Å of its measured place.", "The measured enthalpy of formation is −3.375 eV per atom, at room temperature, taken here to be of the form with space group C2/c (quoted by Friedrich et al., arXiv:1811.08952, 2018).", "The measured melting point is 1813 K (assessed by Kracek, U.S. Geological Survey Bulletin 1144-D, 1963).", "The measured heat capacity is 17.49 J/(K·mol of atoms), at 298 K, from a fit to calorimetry (assessed by Haas et al., Journal of Physical and Chemical Reference Data, 1981).", "The measured standard entropy is 17.44 J/(K·mol of atoms), at 298 K (assessed by Robie and Hemingway, U.S. Geological Survey Bulletin 2131, 1995).", "A measured enthalpy of formation is usually for about 298 K, and from the elements in their standard states. It includes zero-point motion and the heat that the compound and its elements take up from 0 K, which a calculated formation energy leaves out.", "Measured on CaSiO3 (wollastonite, P-1): density 2.91 g/cm³.", "Measured on CaSiO3 (phase not stated): density 2905 kg/m³, or 2.905 g/cm³.", "Measured on Ca3Si3O9 (wollastonite, triclinic C-1 cell, P-1): density 2.937 g/cm³ (X-ray density).", "Measured on CaSiO3 (phase not stated): formation enthalpy -379 kcal/mol (298 K).", "Measured on CaSiO3 (pseudo-wollastonite): formation enthalpy -1628.4 kJ/mol (298 K).", "Measured on CaSiO3 (wollastonite, P-1): formation enthalpy -390.6 kcal/mol (298 K).", "Measured: volume 13.28 Å³/atom (diffraction)."], "structure": {"cell": {"a": 6.826, "b": 11.846, "c": 19.59, "beta": 90.65}, "sites": [["Ca", "4a", 0, 0, 0], ["Ca", "4e", 0, 0.0045, 0.25], ["Ca", "4e", 0, 0.3288, 0.25], ["Ca", "4e", 0, 0.6578, 0.25], ["Ca", "8f", 0.0111, 0.3355, 0.5004], ["Si", "8f", 0.0933, 0.1703, 0.6279], ["Si", "8f", 0.2016, 0.2027, 0.1222], ["Si", "8f", 0.2066, 0.4615, 0.1249], ["O", "8f", 0.0517, 0.0574, 0.8739], ["O", "8f", 0.0561, 0.2815, 0.8748], ["O", "8f", 0.1096, 0.3327, 0.1237], ["O", "8f", 0.1452, 0.1491, 0.1936], ["O", "8f", 0.1523, 0.1546, 0.0479], ["O", "8f", 0.1547, 0.4876, 0.6974], ["O", "8f", 0.1581, 0.4849, 0.5524], ["O", "8f", 0.1911, 0.1721, 0.7022], ["O", "8f", 0.2009, 0.1703, 0.5565]], "relaxed_in": "r²SCAN", "before_relaxation": {"source": "a measured one from the Crystallography Open Database", "space_group": "C2/c", "cell": {"a": 6.839, "b": 11.87, "c": 19.631, "beta": 90.67}, "sites": [["Ca", "4a", 0, 0, 0], ["Ca", "4e", 0, 0.0046, 0.25], ["Ca", "4e", 0, 0.3291, 0.25], ["Ca", "4e", 0, 0.6574, 0.25], ["Ca", "8f", 0.0113, 0.3357, 0.5005], ["Si", "8f", 0.0928, 0.1704, 0.6279], ["Si", "8f", 0.202, 0.2028, 0.1222], ["Si", "8f", 0.207, 0.461, 0.1249], ["O", "8f", 0.0522, 0.0579, 0.8738], ["O", "8f", 0.0565, 0.281, 0.8749], ["O", "8f", 0.1107, 0.3326, 0.1237], ["O", "8f", 0.1457, 0.1492, 0.1932], ["O", "8f", 0.1527, 0.1549, 0.0481], ["O", "8f", 0.1548, 0.4881, 0.6971], ["O", "8f", 0.158, 0.4855, 0.5528], ["O", "8f", 0.1905, 0.1722, 0.7021], ["O", "8f", 0.2007, 0.1703, 0.5569]]}}, "notes_on_the_results": {"notes": ["Its formula gives only the ratio of its atoms. Judged by their distances, some form Si3O9 groups.", "Through its 8 O, each Ca shares edges with 6 Ca and 4 Si, and corners with 2 Ca and 2 Si. Through its 4 O, each Si shares edges with 4 Ca, and corners with 2 Ca and 2 Si (Si–O–Si 134°).", "The crystal lies 17 meV per atom above another structure of this formula, a measured one (COD 9005777) in space group P-1. That structure has a formation energy of −3.277 eV per atom and 13.2 Å³ per atom, and is listed with 30 atoms in its primitive cell. On its own mesh of k-points, that structure's gap is 5.6 eV in r²SCAN.", "No moments survive from a start with parallel spins.", "The band gap is direct, at Γ."]}, "run_times": {"relaxation_and_ground_state": ["The learned potential PET-MAD, first guess at the structure, which DFT may not use (60 atoms): 20 s on 4 vCPUs (AMD EPYC).", "r²SCAN single point, 2 runs (60 atoms): 74 s (48 k-points) and 87 s (12 k-points, spin-polarised) on 4 vCPUs (Intel Xeon).", "r²SCAN relaxation (60 atoms, 12 k-points, 5 steps): 37 s on 4 vCPUs (Intel Xeon 6975P-C).", "r²SCAN single point with band energies, 2 runs (60 atoms, 12 k-points): 13 s (bands at 5 k-points) and 48 s (bands at 33 k-points) on 16 vCPUs (AMD EPYC).", "Together these used 31 vCPU-minutes."]}}